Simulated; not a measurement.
{"material": "amorphous Al₀.₉Be₀.₁O₁.₂₄N₀.₁₄ on GaN", "family": "amorphous insulators on GaN and silicon carbide", "design": {"channel": "GaN", "host": "Al", "guest": "Be", "share": 0.1, "nitrogen": 0.1}, "what": "one periodic stack of amorphous Al₀.₉Be₀.₁O₁.₂₄N₀.₁₄ and GaN(0001), with two interfaces", "formula": "Al51Be6Ga120H18N129O78", "method": "Quenched from the melt with the learned potential PET-MAD, and partly relaxed in r²SCAN with the channel's inner planes held. The barriers use this stack's line-up, HSE06 edges for the channel, and dielectric-dependent PBE0 edges for the vibrating glass. The channel is two mirrored halves, whose backs are capped with hydrogen and face each other across a gap.", "check_against_measurements": {"summary": "Barriers for holes were compared with 18 photoemission values from three groups, mostly of simple oxides on GaN. A change of insulator within one group's values was 0.63 eV off, against 1.03 eV for predicting no change, but among the metal oxides alone it was hardly better than predicting no change. Barriers for electrons failed the same check (1.6 eV off, no better than no change), and oxynitrides, the interface's own dipole and the other properties are unchecked.", "properties": {"barrier for holes": {"bar": "missed, with an error in a change of 0.63 eV, where 0.5 was allowed and predicting no change gives 1.03", "least_change_taken_as_resolved": "0.65 eV"}}, "failed": {"barrier for electrons": "an error in a change of 1.63 eV, against a bar of 0.50 and 1.60 for predicting no change"}}, "known_limit": "Against 12 measured cases on GaN and SiC, ten of this method's conduction edges were within about 0.8 eV, as often high as low. MgO's was about 3 eV too low, and that of an oxide of Al and Ti 1.5 eV too high. So a change in the barrier for electrons between insulators was no better than predicting none.", "caveats": ["By our own rule, a cell is partly crystallised if its cations' strongest Bragg peak is over half a perfect crystal's. Glassy ones have 0.15 to 0.4 of it, and some lie between.", "The hybrid's gaps of these glasses can miss those of real films by about 2 eV either way. Silica's is 9.9 eV against a measured 8.9 (Afanas'ev and Stesmans, 2000), and MgO's barriers on GaN are 2.3 eV for holes and 0.1 for electrons, against a measured 1.2 and 2.8 (Supardan and colleagues, 2019)."], "against_photoemission": "This very pair wasn't compared. In the check's Al₂O₃ on GaN, the insulator's conduction edge over the channel's valence edge is 0.13 eV above the median of 3 series of measurements (whose values span 0.8 eV), and the barrier for holes is within 0.1 eV of the median of 2 series of measurements (whose values span 0.8 eV). Nitrogen moves the valence edge, and this design may miss by another amount.", "quench_ps": 13.8, "partly_crystallised": false, "strongest_bragg_peak_of_the_cations": 0.183, "barriers_ev": {"electrons": 2.374, "holes": 0.998}, "r2scan_gap_at_one_k_point_ev": 1.159, "largest_force_left_ev_angstrom": 0.041, "structure_from_learned_potential": {"lattice_angstrom": [[9.567, 5.524, 0.0], [-9.567, 5.524, 0.0], [0.0, 0.0, 45.983]], "sites_fractional": [["Ga", 0.9933, 0.4999, 0.6116], ["Ga", 0.1575, 0.8339, 0.6085], ["Ga", 0.9903, 0.9995, 0.6126], ["Ga", 0.159, 0.3234, 0.6095], ["Ga", 0.323, 0.6571, 0.6102], ["Ga", 0.3223, 0.1551, 0.6099], ["Ga", 0.4873, 0.4856, 0.6079], ["Ga", 0.6587, 0.8221, 0.6125], ["Ga", 0.4951, 0.9904, 0.6094], ["Ga", 0.6669, 0.3192, 0.6101], ["Ga", 0.8191, 0.6532, 0.6108], ["Ga", 0.821, 0.1769, 0.609], ["N", 0.1598, 0.6653, 0.5968], ["N", 0.328, 0.9935, 0.5959], ["N", 0.158, 0.1592, 0.5954], ["N", 0.3234, 0.4918, 0.5962], ["N", 0.4913, 0.8197, 0.5967], ["N", 0.4963, 0.3214, 0.5974], ["N", 0.6563, 0.6539, 0.5955], ["N", 0.8244, 0.0021, 0.5989], ["N", 0.6534, 0.1541, 0.5924], ["N", 0.8291, 0.4953, 0.5957], ["N", 0.9849, 0.8282, 0.598], ["N", 0.9974, 0.3355, 0.5972], ["Ga", 0.1656, 0.6661, 0.5539], ["Ga", 0.3338, 0.9997, 0.5535], ["Ga", 0.1653, 0.1654, 0.5535], ["Ga", 0.3323, 0.4995, 0.5534], ["Ga", 0.4996, 0.8316, 0.5542], ["Ga", 0.5003, 0.3313, 0.5541], ["Ga", 0.666, 0.6656, 0.5536], ["Ga", 0.832, 0.0001, 0.5551], ["Ga", 0.6653, 0.1654, 0.5519], ["Ga", 0.8333, 0.4998, 0.5537], ["Ga", 0.9971, 0.8328, 0.5543], ["Ga", 0.9998, 0.3342, 0.5539], ["N", 0.0, 0.5, 0.5398], ["N", 0.1667, 0.8333, 0.5398], ["N", 0.0, 0.0, 0.5398], ["N", 0.1667, 0.3333, 0.5398], ["N", 0.3333, 0.6667, 0.5398], ["N", 0.3333, 0.1667, 0.5398], ["N", 0.5, 0.5, 0.5398], ["N", 0.6667, 0.8333, 0.5398], ["N", 0.5, 0.0, 0.5398], ["N", 0.6667, 0.3333, 0.5398], ["N", 0.8333, 0.6667, 0.5398], ["N", 0.8333, 0.1667, 0.5398], ["Ga", 0.0, 0.5, 0.4972], ["Ga", 0.1667, 0.8333, 0.4972], ["Ga", 0.0, 0.0, 0.4972], ["Ga", 0.1667, 0.3333, 0.4972], ["Ga", 0.3333, 0.6667, 0.4972], ["Ga", 0.3333, 0.1667, 0.4972], ["Ga", 0.5, 0.5, 0.4972], ["Ga", 0.6667, 0.8333, 0.4972], ["Ga", 0.5, 0.0, 0.4972], ["Ga", 0.6667, 0.3333, 0.4972], ["Ga", 0.8333, 0.6667, 0.4972], ["Ga", 0.8333, 0.1667, 0.4972], ["N", 0.1667, 0.6667, 0.4833], ["N", 0.3333, 1.0, 0.4833], ["N", 0.1667, 0.1667, 0.4833], ["N", 0.3333, 0.5, 0.4833], ["N", 0.5, 0.8333, 0.4833], ["N", 0.5, 0.3333, 0.4833], ["N", 0.6667, 0.6667, 0.4833], ["N", 0.8333, 1.0, 0.4833], ["N", 0.6667, 0.1667, 0.4833], ["N", 0.8333, 0.5, 0.4833], ["N", 0.0, 0.8333, 0.4833], ["N", 1.0, 0.3333, 0.4833], ["Ga", 0.1667, 0.6667, 0.4407], ["Ga", 0.3333, 1.0, 0.4407], ["Ga", 0.1667, 0.1667, 0.4407], ["Ga", 0.3333, 0.5, 0.4407], ["Ga", 0.5, 0.8333, 0.4407], ["Ga", 0.5, 0.3333, 0.4407], ["Ga", 0.6667, 0.6667, 0.4407], ["Ga", 0.8333, 1.0, 0.4407], ["Ga", 0.6667, 0.1667, 0.4407], ["Ga", 0.8333, 0.5, 0.4407], ["Ga", 0.0, 0.8333, 0.4407], ["Ga", 1.0, 0.3333, 0.4407], ["N", 0.0, 0.5, 0.4268], ["N", 0.1667, 0.8333, 0.4268], ["N", 0.0, 0.0, 0.4268], ["N", 0.1667, 0.3333, 0.4268], ["N", 0.3333, 0.6667, 0.4268], ["N", 0.3333, 0.1667, 0.4268], ["N", 0.5, 0.5, 0.4268], ["N", 0.6667, 0.8333, 0.4268], ["N", 0.5, 0.0, 0.4268], ["N", 0.6667, 0.3333, 0.4268], ["N", 0.8333, 0.6667, 0.4268], ["N", 0.8333, 0.1667, 0.4268], ["Ga", 0.0, 0.5, 0.3842], ["Ga", 0.1667, 0.8333, 0.3842], ["Ga", 0.0, 0.0, 0.3842], ["Ga", 0.1667, 0.3333, 0.3842], ["Ga", 0.3333, 0.6667, 0.3842], ["Ga", 0.3333, 0.1667, 0.3842], ["Ga", 0.5, 0.5, 0.3842], ["Ga", 0.6667, 0.8333, 0.3842], ["Ga", 0.5, 0.0, 0.3842], ["Ga", 0.6667, 0.3333, 0.3842], ["Ga", 0.8333, 0.6667, 0.3842], ["Ga", 0.8333, 0.1667, 0.3842], ["N", 0.1667, 0.6667, 0.3703], ["N", 0.3333, 1.0, 0.3703], ["N", 0.1667, 0.1667, 0.3703], ["N", 0.3333, 0.5, 0.3703], ["N", 0.5, 0.8333, 0.3703], ["N", 0.5, 0.3333, 0.3703], ["N", 0.6667, 0.6667, 0.3703], ["N", 0.8333, 1.0, 0.3703], ["N", 0.6667, 0.1667, 0.3703], ["N", 0.8333, 0.5, 0.3703], ["N", 0.0, 0.8333, 0.3703], ["N", 1.0, 0.3333, 0.3703], ["H", 0.3333, 1.0, 0.3481], ["H", 0.1667, 0.1667, 0.3481], ["H", 0.3333, 0.5, 0.3481], ["H", 0.5, 0.8333, 0.3481], ["H", 0.6667, 0.6667, 0.3481], ["H", 0.6667, 0.1667, 0.3481], ["H", 0.8333, 0.5, 0.3481], ["H", 0.0, 0.8333, 0.3481], ["H", 1.0, 0.3333, 0.3481], ["Ga", 0.0133, 0.5139, 0.9987], ["Ga", 0.1768, 0.8399, 0.9993], ["Ga", 0.0056, 0.0045, 0.0013], ["Ga", 0.1709, 0.3379, 0.0027], ["Ga", 0.3445, 0.6687, 0.0001], ["Ga", 0.3368, 0.1715, 0.0007], ["Ga", 0.498, 0.4964, 0.9983], ["Ga", 0.6776, 0.8366, 0.0025], ["Ga", 0.5085, 0.0004, 0.0003], ["Ga", 0.6629, 0.3319, 0.9997], ["Ga", 0.8384, 0.6706, 0.0002], ["Ga", 0.8368, 0.1758, 0.002], ["N", 0.1782, 0.675, 0.0141], ["N", 0.3419, 0.0044, 0.0129], ["N", 0.1693, 0.1698, 0.0149], ["N", 0.3388, 0.5016, 0.0152], ["N", 0.5097, 0.8371, 0.0149], ["N", 0.5022, 0.3362, 0.0147], ["N", 0.6681, 0.6632, 0.0131], ["N", 0.8403, 0.0084, 0.0143], ["N", 0.668, 0.1692, 0.0147], ["N", 0.8364, 0.5006, 0.0117], ["N", 0.0067, 0.8367, 0.0142], ["N", 0.0042, 0.3423, 0.0144], ["Ga", 0.1682, 0.6678, 0.0563], ["Ga", 0.3345, 0.0004, 0.0561], ["Ga", 0.1671, 0.1669, 0.057], ["Ga", 0.335, 0.5007, 0.0569], ["Ga", 0.5007, 0.8338, 0.0569], ["Ga", 0.5003, 0.334, 0.0566], ["Ga", 0.6659, 0.6649, 0.0563], ["Ga", 0.8346, 0.0014, 0.057], ["Ga", 0.6661, 0.1667, 0.0569], ["Ga", 0.8338, 0.4995, 0.0556], ["Ga", 0.0014, 0.8337, 0.0566], ["Ga", 0.0007, 0.3351, 0.0568], ["N", 0.0, 0.5, 0.0704], ["N", 0.1667, 0.8333, 0.0704], ["N", 0.0, 0.0, 0.0704], ["N", 0.1667, 0.3333, 0.0704], ["N", 0.3333, 0.6667, 0.0704], ["N", 0.3333, 0.1667, 0.0704], ["N", 0.5, 0.5, 0.0704], ["N", 0.6667, 0.8333, 0.0704], ["N", 0.5, 0.0, 0.0704], ["N", 0.6667, 0.3333, 0.0704], ["N", 0.8333, 0.6667, 0.0704], ["N", 0.8333, 0.1667, 0.0704], ["Ga", 0.0, 0.5, 0.113], ["Ga", 0.1667, 0.8333, 0.113], ["Ga", 0.0, 0.0, 0.113], ["Ga", 0.1667, 0.3333, 0.113], ["Ga", 0.3333, 0.6667, 0.113], ["Ga", 0.3333, 0.1667, 0.113], ["Ga", 0.5, 0.5, 0.113], ["Ga", 0.6667, 0.8333, 0.113], ["Ga", 0.5, 0.0, 0.113], ["Ga", 0.6667, 0.3333, 0.113], ["Ga", 0.8333, 0.6667, 0.113], ["Ga", 0.8333, 0.1667, 0.113], ["N", 0.1667, 0.6667, 0.1269], ["N", 0.3333, 1.0, 0.1269], ["N", 0.1667, 0.1667, 0.1269], ["N", 0.3333, 0.5, 0.1269], ["N", 0.5, 0.8333, 0.1269], ["N", 0.5, 0.3333, 0.1269], ["N", 0.6667, 0.6667, 0.1269], ["N", 0.8333, 1.0, 0.1269], ["N", 0.6667, 0.1667, 0.1269], ["N", 0.8333, 0.5, 0.1269], ["N", 0.0, 0.8333, 0.1269], ["N", 1.0, 0.3333, 0.1269], ["Ga", 0.1667, 0.6667, 0.1694], ["Ga", 0.3333, 1.0, 0.1694], ["Ga", 0.1667, 0.1667, 0.1694], ["Ga", 0.3333, 0.5, 0.1694], ["Ga", 0.5, 0.8333, 0.1694], ["Ga", 0.5, 0.3333, 0.1694], ["Ga", 0.6667, 0.6667, 0.1694], ["Ga", 0.8333, 1.0, 0.1694], ["Ga", 0.6667, 0.1667, 0.1694], ["Ga", 0.8333, 0.5, 0.1694], ["Ga", 0.0, 0.8333, 0.1694], ["Ga", 1.0, 0.3333, 0.1694], ["N", 0.0, 0.5, 0.1834], ["N", 0.1667, 0.8333, 0.1834], ["N", 0.0, 0.0, 0.1834], ["N", 0.1667, 0.3333, 0.1834], ["N", 0.3333, 0.6667, 0.1834], ["N", 0.3333, 0.1667, 0.1834], ["N", 0.5, 0.5, 0.1834], ["N", 0.6667, 0.8333, 0.1834], ["N", 0.5, 0.0, 0.1834], ["N", 0.6667, 0.3333, 0.1834], ["N", 0.8333, 0.6667, 0.1834], ["N", 0.8333, 0.1667, 0.1834], ["Ga", 0.0, 0.5, 0.2259], ["Ga", 0.1667, 0.8333, 0.2259], ["Ga", 0.0, 0.0, 0.2259], ["Ga", 0.1667, 0.3333, 0.2259], ["Ga", 0.3333, 0.6667, 0.2259], ["Ga", 0.3333, 0.1667, 0.2259], ["Ga", 0.5, 0.5, 0.2259], ["Ga", 0.6667, 0.8333, 0.2259], ["Ga", 0.5, 0.0, 0.2259], ["Ga", 0.6667, 0.3333, 0.2259], ["Ga", 0.8333, 0.6667, 0.2259], ["Ga", 0.8333, 0.1667, 0.2259], ["N", 0.1667, 0.6667, 0.2398], ["N", 0.3333, 1.0, 0.2398], ["N", 0.1667, 0.1667, 0.2398], ["N", 0.3333, 0.5, 0.2398], ["N", 0.5, 0.8333, 0.2398], ["N", 0.5, 0.3333, 0.2398], ["N", 0.6667, 0.6667, 0.2398], ["N", 0.8333, 1.0, 0.2398], ["N", 0.6667, 0.1667, 0.2398], ["N", 0.8333, 0.5, 0.2398], ["N", 0.0, 0.8333, 0.2398], ["N", 1.0, 0.3333, 0.2398], ["H", 0.3333, 1.0, 0.262], ["H", 0.1667, 0.1667, 0.262], ["H", 0.3333, 0.5, 0.262], ["H", 0.5, 0.8333, 0.262], ["H", 0.6667, 0.6667, 0.262], ["H", 0.6667, 0.1667, 0.262], ["H", 0.8333, 0.5, 0.262], ["H", 0.0, 0.8333, 0.262], ["H", 1.0, 0.3333, 0.262], ["O", 0.2457, 0.1274, 0.8645], ["Al", 0.8098, 0.9408, 0.7677], ["Al", 0.6597, 0.765, 0.8888], ["Al", 0.0016, 0.1688, 0.6729], ["O", 0.4653, 0.1165, 0.8416], ["O", 0.0427, 0.1131, 0.7068], ["Be", 0.4729, 0.3021, 0.9461], ["Al", 0.5299, 0.9652, 0.7743], ["Al", 0.1631, 0.7016, 0.6641], ["O", 0.4335, 0.9457, 0.7409], ["O", 0.882, 0.5476, 0.8366], ["O", 0.6879, 0.8355, 0.8517], ["O", 0.4574, 0.4585, 0.6493], ["O", 0.1511, 0.3638, 0.7442], ["Al", 0.5727, 0.048, 0.8269], ["Al", 0.6211, 0.5973, 0.6617], ["Al", 0.4451, 0.5054, 0.717], ["O", 0.1838, 0.0317, 0.9179], ["O", 0.4787, 0.2997, 0.9099], ["Al", 0.5475, 0.8282, 0.9479], ["Al", 0.0083, 0.6835, 0.9454], ["O", 0.6467, 0.3351, 0.8669], ["Al", 0.5867, 0.9834, 0.7213], ["O", 0.1578, 0.8177, 0.7471], ["O", 0.2188, 0.1754, 0.7595], ["O", 0.2483, 0.3061, 0.9124], ["O", 0.1763, 0.831, 0.9581], ["O", 0.1686, 0.4042, 0.8565], ["Al", 0.8799, 0.4964, 0.801], ["Al", 0.5902, 0.2761, 0.7751], ["O", 0.5708, 0.0045, 0.866], ["Al", 0.1344, 0.6605, 0.7633], ["Al", 0.3926, 0.2897, 0.6691], ["Al", 0.8302, 0.0154, 0.8449], ["N", 0.8334, 0.8313, 0.9048], ["Al", 0.8572, 0.8538, 0.9429], ["Al", 0.7077, 0.8909, 0.6792], ["O", 0.2665, 0.7664, 0.6961], ["O", 0.4632, 0.4437, 0.9587], ["O", 0.9842, 0.8416, 0.6964], ["O", 0.1608, 0.3612, 0.963], ["O", 0.0347, 0.8268, 0.8536], ["O", 0.5422, 0.2883, 0.7398], ["O", 0.8082, 0.0782, 0.6705], ["Al", 0.2096, 0.4625, 0.6736], ["O", 0.4222, 0.618, 0.8268], ["O", 0.1608, 0.6333, 0.8347], ["Al", 0.4631, 0.9017, 0.8944], ["O", 0.0001, 0.5534, 0.6537], ["O", 0.5352, 0.9957, 0.6474], ["O", 0.931, 0.1207, 0.7781], ["Al", 0.6082, 0.2782, 0.7071], ["Al", 0.3183, 0.6875, 0.8127], ["Al", 0.8077, 0.7182, 0.7091], ["Al", 0.3609, 0.3277, 0.7759], ["N", 0.6662, 0.7702, 0.6505], ["N", 0.4735, 0.8626, 0.8082], ["Al", 0.8507, 0.2293, 0.8899], ["O", 0.2147, 0.0832, 0.8116], ["Be", 0.9584, 0.9522, 0.7165], ["Al", 0.1542, 0.3718, 0.8944], ["O", 0.8861, 0.1095, 0.876], ["Al", 0.1092, 0.0072, 0.8428], ["N", 0.2377, 0.3516, 0.8003], ["Al", 0.5884, 0.7783, 0.8188], ["N", 0.7668, 0.2926, 0.6427], ["O", 0.8713, 0.7049, 0.9599], ["O", 0.2487, 0.6086, 0.778], ["O", 0.2581, 0.0263, 0.7004], ["O", 0.0291, 0.5366, 0.7373], ["O", 0.2991, 0.7843, 0.9118], ["Al", 0.0088, 0.3681, 0.7297], ["O", 0.6032, 0.2801, 0.9608], ["O", 0.4722, 0.2966, 0.7971], ["O", 0.3282, 0.3309, 0.7017], ["O", 0.7876, 0.565, 0.8851], ["O", 0.7887, 0.8713, 0.711], ["O", 0.8495, 0.2915, 0.749], ["Al", 0.0424, 0.7037, 0.8302], ["O", 0.0109, 0.0002, 0.9607], ["N", 0.0157, 0.6806, 0.7901], ["O", 0.5668, 0.8381, 0.9099], ["O", 0.549, 0.5851, 0.8898], ["Al", 0.1031, 0.1534, 0.7944], ["O", 0.5522, 0.3047, 0.6746], ["O", 0.2493, 0.5248, 0.915], ["O", 0.4304, 0.3738, 0.8505], ["Al", 0.9878, 0.7807, 0.7595], ["O", 0.8524, 0.6438, 0.7381], ["Al", 0.007, 0.3596, 0.949], ["O", 0.1469, 0.313, 0.6502], ["Al", 0.8227, 0.2024, 0.7872], ["O", 0.7649, 0.5742, 0.6508], ["Al", 0.55, 0.1587, 0.8788], ["Al", 0.2991, 0.189, 0.8994], ["Al", 0.3246, 0.4532, 0.9403], ["Al", 0.0366, 0.4388, 0.8409], ["O", 0.6699, 0.9663, 0.7525], ["Al", 0.8418, 0.4718, 0.7399], ["Al", 0.231, 0.9009, 0.9181], ["O", 0.7531, 0.4367, 0.775], ["Be", 0.3901, 0.7315, 0.6932], ["Al", 0.1858, 0.235, 0.7274], ["N", 0.0465, 0.5429, 0.9558], ["O", 0.6924, 0.1866, 0.9084], ["Be", 0.8061, 0.4541, 0.8657], ["O", 0.9477, 0.9132, 0.753], ["O", 0.5586, 0.9953, 0.9599], ["O", 0.7055, 0.843, 0.9618], ["O", 0.6212, 0.5895, 0.7011], ["Al", 0.2396, 0.6471, 0.9374], ["O", 0.3159, 0.1719, 0.9612], ["O", 0.7571, 0.0897, 0.8222], ["Al", 0.2796, 0.9062, 0.7196], ["O", 0.5446, 0.8499, 0.6966], ["Be", 0.2474, 0.4579, 0.7707], ["O", 0.0437, 0.3501, 0.6925], ["O", 0.9956, 0.3079, 0.9136], ["O", 0.0137, 0.0251, 0.653], ["O", 0.6336, 0.134, 0.7015], ["O", 0.1555, 0.8441, 0.6494], ["O", 0.9412, 0.3746, 0.8068], ["Al", 0.3243, 0.4351, 0.8349], ["Al", 0.8194, 0.4534, 0.6645], ["N", 0.6213, 0.1424, 0.7884], ["O", 0.05, 0.7511, 0.9101], ["Al", 0.9143, 0.7424, 0.8876], ["Be", 0.1656, 0.0754, 0.9481], ["O", 0.788, 0.4233, 0.7029], ["O", 0.8371, 0.2305, 0.9627], ["O", 0.7124, 0.8111, 0.7926], ["O", 0.3505, 0.5749, 0.6983], ["Al", 0.666, 0.1727, 0.9459], ["Al", 0.3793, 0.2058, 0.8312], ["Al", 0.5809, 0.4479, 0.8815], ["N", 0.3855, 0.6719, 0.9605], ["Al", 0.1344, 0.9732, 0.6714], ["O", 0.9847, 0.0409, 0.8275], ["O", 0.4129, 0.4801, 0.7544], ["O", 0.9092, 0.3834, 0.8685], ["Al", 0.6764, 0.1317, 0.6641], ["O", 0.4087, 0.0284, 0.9023], ["O", 0.2611, 0.6195, 0.6507], ["O", 0.2844, 0.1402, 0.6493]]}, "structure_after_r2scan": {"lattice_angstrom": [[9.567, 5.524, 0.0], [-9.567, 5.524, 0.0], [0.0, 0.0, 45.983]], "sites_fractional": [["Ga", 0.9941, 0.5009, 0.6116], ["Ga", 0.1585, 0.8346, 0.6086], ["Ga", 0.9915, 0.0007, 0.6127], ["Ga", 0.1602, 0.3245, 0.6094], ["Ga", 0.3235, 0.6578, 0.6101], ["Ga", 0.3238, 0.1569, 0.6098], ["Ga", 0.4884, 0.4869, 0.6081], ["Ga", 0.6597, 0.8228, 0.6124], ["Ga", 0.4963, 0.9921, 0.6093], ["Ga", 0.6684, 0.3209, 0.6101], ["Ga", 0.82, 0.6543, 0.6107], ["Ga", 0.8221, 0.1785, 0.6094], ["N", 0.1604, 0.6663, 0.5966], ["N", 0.3288, 0.9946, 0.5959], ["N", 0.1591, 0.1603, 0.5953], ["N", 0.3246, 0.4927, 0.5961], ["N", 0.4919, 0.8208, 0.5967], ["N", 0.4976, 0.323, 0.5973], ["N", 0.6571, 0.6545, 0.5953], ["N", 0.8256, 0.0035, 0.5988], ["N", 0.6548, 0.1559, 0.5924], ["N", 0.8301, 0.4965, 0.5955], ["N", 0.9862, 0.8294, 0.598], ["N", 0.9983, 0.3362, 0.5971], ["Ga", 0.1657, 0.6665, 0.5539], ["Ga", 0.3339, 0.9999, 0.5537], ["Ga", 0.1654, 0.1655, 0.5536], ["Ga", 0.3323, 0.4996, 0.5535], ["Ga", 0.4995, 0.8318, 0.5543], ["Ga", 0.5005, 0.3314, 0.5542], ["Ga", 0.666, 0.6656, 0.5536], ["Ga", 0.8322, 0.0006, 0.5553], ["Ga", 0.6654, 0.1655, 0.552], ["Ga", 0.8333, 0.4999, 0.5537], ["Ga", 0.9971, 0.833, 0.5545], ["Ga", 0.9997, 0.3341, 0.554], ["N", 0.0, 0.5, 0.5398], ["N", 0.1667, 0.8333, 0.5398], ["N", 0.0, 0.0, 0.5398], ["N", 0.1667, 0.3333, 0.5398], ["N", 0.3333, 0.6667, 0.5398], ["N", 0.3333, 0.1667, 0.5398], ["N", 0.5, 0.5, 0.5398], ["N", 0.6667, 0.8333, 0.5398], ["N", 0.5, 0.0, 0.5398], ["N", 0.6667, 0.3333, 0.5398], ["N", 0.8333, 0.6667, 0.5398], ["N", 0.8333, 0.1667, 0.5398], ["Ga", 0.0, 0.5, 0.4972], ["Ga", 0.1667, 0.8333, 0.4972], ["Ga", 0.0, 0.0, 0.4972], ["Ga", 0.1667, 0.3333, 0.4972], ["Ga", 0.3333, 0.6667, 0.4972], ["Ga", 0.3333, 0.1667, 0.4972], ["Ga", 0.5, 0.5, 0.4972], ["Ga", 0.6667, 0.8333, 0.4972], ["Ga", 0.5, 0.0, 0.4972], ["Ga", 0.6667, 0.3333, 0.4972], ["Ga", 0.8333, 0.6667, 0.4972], ["Ga", 0.8333, 0.1667, 0.4972], ["N", 0.1667, 0.6667, 0.4833], ["N", 0.3333, 1.0, 0.4833], ["N", 0.1667, 0.1667, 0.4833], ["N", 0.3333, 0.5, 0.4833], ["N", 0.5, 0.8333, 0.4833], ["N", 0.5, 0.3333, 0.4833], ["N", 0.6667, 0.6667, 0.4833], ["N", 0.8333, 1.0, 0.4833], ["N", 0.6667, 0.1667, 0.4833], ["N", 0.8333, 0.5, 0.4833], ["N", 0.0, 0.8333, 0.4833], ["N", 1.0, 0.3333, 0.4833], ["Ga", 0.1667, 0.6667, 0.4407], ["Ga", 0.3333, 1.0, 0.4407], ["Ga", 0.1667, 0.1667, 0.4407], ["Ga", 0.3333, 0.5, 0.4407], ["Ga", 0.5, 0.8333, 0.4407], ["Ga", 0.5, 0.3333, 0.4407], ["Ga", 0.6667, 0.6667, 0.4407], ["Ga", 0.8333, 1.0, 0.4407], ["Ga", 0.6667, 0.1667, 0.4407], ["Ga", 0.8333, 0.5, 0.4407], ["Ga", 0.0, 0.8333, 0.4407], ["Ga", 1.0, 0.3333, 0.4407], ["N", 0.0, 0.5, 0.4268], ["N", 0.1667, 0.8333, 0.4268], ["N", 0.0, 0.0, 0.4268], ["N", 0.1667, 0.3333, 0.4268], ["N", 0.3333, 0.6667, 0.4268], ["N", 0.3333, 0.1667, 0.4268], ["N", 0.5, 0.5, 0.4268], ["N", 0.6667, 0.8333, 0.4268], ["N", 0.5, 0.0, 0.4268], ["N", 0.6667, 0.3333, 0.4268], ["N", 0.8333, 0.6667, 0.4268], ["N", 0.8333, 0.1667, 0.4268], ["Ga", 0.0, 0.5, 0.3842], ["Ga", 0.1667, 0.8333, 0.3842], ["Ga", 0.0, 0.0, 0.3842], ["Ga", 0.1667, 0.3333, 0.3842], ["Ga", 0.3333, 0.6667, 0.3842], ["Ga", 0.3333, 0.1667, 0.3842], ["Ga", 0.5, 0.5, 0.3842], ["Ga", 0.6667, 0.8333, 0.3842], ["Ga", 0.5, 0.0, 0.3842], ["Ga", 0.6667, 0.3333, 0.3842], ["Ga", 0.8333, 0.6667, 0.3842], ["Ga", 0.8333, 0.1667, 0.3842], ["N", 0.1667, 0.6667, 0.3703], ["N", 0.3333, 1.0, 0.3703], ["N", 0.1667, 0.1667, 0.3703], ["N", 0.3333, 0.5, 0.3703], ["N", 0.5, 0.8333, 0.3703], ["N", 0.5, 0.3333, 0.3703], ["N", 0.6667, 0.6667, 0.3703], ["N", 0.8333, 1.0, 0.3703], ["N", 0.6667, 0.1667, 0.3703], ["N", 0.8333, 0.5, 0.3703], ["N", 0.0, 0.8333, 0.3703], ["N", 1.0, 0.3333, 0.3703], ["H", 0.3333, 1.0, 0.3481], ["H", 0.1667, 0.1667, 0.3481], ["H", 0.3333, 0.5, 0.3481], ["H", 0.5, 0.8333, 0.3481], ["H", 0.6667, 0.6667, 0.3481], ["H", 0.6667, 0.1667, 0.3481], ["H", 0.8333, 0.5, 0.3481], ["H", 0.0, 0.8333, 0.3481], ["H", 1.0, 0.3333, 0.3481], ["Ga", 0.0155, 0.5166, 0.9984], ["Ga", 0.1788, 0.8424, 0.9991], ["Ga", 0.0078, 0.0066, 0.0012], ["Ga", 0.1733, 0.3404, 0.0022], ["Ga", 0.3469, 0.6713, 0.9996], ["Ga", 0.3391, 0.1737, 0.0004], ["Ga", 0.4999, 0.4987, 0.998], ["Ga", 0.6793, 0.839, 0.0021], ["Ga", 0.5108, 0.0032, 0.0], ["Ga", 0.665, 0.3345, 0.9996], ["Ga", 0.8406, 0.6734, 1.0], ["Ga", 0.8393, 0.1782, 0.0017], ["N", 0.1802, 0.6774, 0.014], ["N", 0.3442, 0.0067, 0.0129], ["N", 0.1716, 0.1722, 0.0148], ["N", 0.3411, 0.5039, 0.015], ["N", 0.5119, 0.8398, 0.0147], ["N", 0.5043, 0.3386, 0.0146], ["N", 0.6702, 0.6659, 0.013], ["N", 0.8424, 0.0106, 0.0142], ["N", 0.6705, 0.1719, 0.0146], ["N", 0.8386, 0.5033, 0.0117], ["N", 0.009, 0.8389, 0.0143], ["N", 0.0067, 0.3447, 0.0143], ["Ga", 0.1686, 0.668, 0.0561], ["Ga", 0.3346, 0.0005, 0.056], ["Ga", 0.1673, 0.1674, 0.0568], ["Ga", 0.335, 0.5009, 0.0567], ["Ga", 0.5008, 0.8339, 0.0567], ["Ga", 0.5005, 0.3344, 0.0565], ["Ga", 0.6662, 0.665, 0.0561], ["Ga", 0.8347, 0.0017, 0.0568], ["Ga", 0.6664, 0.1671, 0.0567], ["Ga", 0.834, 0.5, 0.0555], ["Ga", 0.0015, 0.8338, 0.0565], ["Ga", 0.0011, 0.3355, 0.0566], ["N", 0.0, 0.5, 0.0704], ["N", 0.1667, 0.8333, 0.0704], ["N", 0.0, 0.0, 0.0704], ["N", 0.1667, 0.3333, 0.0704], ["N", 0.3333, 0.6667, 0.0704], ["N", 0.3333, 0.1667, 0.0704], ["N", 0.5, 0.5, 0.0704], ["N", 0.6667, 0.8333, 0.0704], ["N", 0.5, 0.0, 0.0704], ["N", 0.6667, 0.3333, 0.0704], ["N", 0.8333, 0.6667, 0.0704], ["N", 0.8333, 0.1667, 0.0704], ["Ga", 0.0, 0.5, 0.113], ["Ga", 0.1667, 0.8333, 0.113], ["Ga", 0.0, 0.0, 0.113], ["Ga", 0.1667, 0.3333, 0.113], ["Ga", 0.3333, 0.6667, 0.113], ["Ga", 0.3333, 0.1667, 0.113], ["Ga", 0.5, 0.5, 0.113], ["Ga", 0.6667, 0.8333, 0.113], ["Ga", 0.5, 0.0, 0.113], ["Ga", 0.6667, 0.3333, 0.113], ["Ga", 0.8333, 0.6667, 0.113], ["Ga", 0.8333, 0.1667, 0.113], ["N", 0.1667, 0.6667, 0.1269], ["N", 0.3333, 1.0, 0.1269], ["N", 0.1667, 0.1667, 0.1269], ["N", 0.3333, 0.5, 0.1269], ["N", 0.5, 0.8333, 0.1269], ["N", 0.5, 0.3333, 0.1269], ["N", 0.6667, 0.6667, 0.1269], ["N", 0.8333, 1.0, 0.1269], ["N", 0.6667, 0.1667, 0.1269], ["N", 0.8333, 0.5, 0.1269], ["N", 0.0, 0.8333, 0.1269], ["N", 1.0, 0.3333, 0.1269], ["Ga", 0.1667, 0.6667, 0.1694], ["Ga", 0.3333, 1.0, 0.1694], ["Ga", 0.1667, 0.1667, 0.1694], ["Ga", 0.3333, 0.5, 0.1694], ["Ga", 0.5, 0.8333, 0.1694], ["Ga", 0.5, 0.3333, 0.1694], ["Ga", 0.6667, 0.6667, 0.1694], ["Ga", 0.8333, 1.0, 0.1694], ["Ga", 0.6667, 0.1667, 0.1694], ["Ga", 0.8333, 0.5, 0.1694], ["Ga", 0.0, 0.8333, 0.1694], ["Ga", 1.0, 0.3333, 0.1694], ["N", 0.0, 0.5, 0.1834], ["N", 0.1667, 0.8333, 0.1834], ["N", 0.0, 0.0, 0.1834], ["N", 0.1667, 0.3333, 0.1834], ["N", 0.3333, 0.6667, 0.1834], ["N", 0.3333, 0.1667, 0.1834], ["N", 0.5, 0.5, 0.1834], ["N", 0.6667, 0.8333, 0.1834], ["N", 0.5, 0.0, 0.1834], ["N", 0.6667, 0.3333, 0.1834], ["N", 0.8333, 0.6667, 0.1834], ["N", 0.8333, 0.1667, 0.1834], ["Ga", 0.0, 0.5, 0.2259], ["Ga", 0.1667, 0.8333, 0.2259], ["Ga", 0.0, 0.0, 0.2259], ["Ga", 0.1667, 0.3333, 0.2259], ["Ga", 0.3333, 0.6667, 0.2259], ["Ga", 0.3333, 0.1667, 0.2259], ["Ga", 0.5, 0.5, 0.2259], ["Ga", 0.6667, 0.8333, 0.2259], ["Ga", 0.5, 0.0, 0.2259], ["Ga", 0.6667, 0.3333, 0.2259], ["Ga", 0.8333, 0.6667, 0.2259], ["Ga", 0.8333, 0.1667, 0.2259], ["N", 0.1667, 0.6667, 0.2398], ["N", 0.3333, 1.0, 0.2398], ["N", 0.1667, 0.1667, 0.2398], ["N", 0.3333, 0.5, 0.2398], ["N", 0.5, 0.8333, 0.2398], ["N", 0.5, 0.3333, 0.2398], ["N", 0.6667, 0.6667, 0.2398], ["N", 0.8333, 1.0, 0.2398], ["N", 0.6667, 0.1667, 0.2398], ["N", 0.8333, 0.5, 0.2398], ["N", 0.0, 0.8333, 0.2398], ["N", 1.0, 0.3333, 0.2398], ["H", 0.3333, 1.0, 0.262], ["H", 0.1667, 0.1667, 0.262], ["H", 0.3333, 0.5, 0.262], ["H", 0.5, 0.8333, 0.262], ["H", 0.6667, 0.6667, 0.262], ["H", 0.6667, 0.1667, 0.262], ["H", 0.8333, 0.5, 0.262], ["H", 0.0, 0.8333, 0.262], ["H", 1.0, 0.3333, 0.262], ["O", 0.2486, 0.1342, 0.8646], ["Al", 0.8148, 0.9486, 0.7688], ["Al", 0.6639, 0.7723, 0.8889], ["Al", 0.0052, 0.1723, 0.6728], ["O", 0.4675, 0.1246, 0.8414], ["O", 0.047, 0.1187, 0.7068], ["Be", 0.4769, 0.3081, 0.9458], ["Al", 0.5348, 0.9727, 0.7743], ["Al", 0.1658, 0.7033, 0.6643], ["O", 0.4389, 0.9497, 0.7406], ["O", 0.8809, 0.5561, 0.8359], ["O", 0.691, 0.8448, 0.8522], ["O", 0.4599, 0.4597, 0.6493], ["O", 0.1553, 0.3722, 0.7441], ["Al", 0.5761, 0.0573, 0.8267], ["Al", 0.6233, 0.5987, 0.6618], ["Al", 0.4495, 0.5102, 0.7171], ["O", 0.186, 0.0368, 0.918], ["O", 0.4802, 0.3059, 0.9099], ["Al", 0.5506, 0.8336, 0.9475], ["Al", 0.0108, 0.6882, 0.9451], ["O", 0.6486, 0.3426, 0.8668], ["Al", 0.5938, 0.9886, 0.7214], ["O", 0.1615, 0.8241, 0.7466], ["O", 0.2219, 0.1838, 0.7598], ["O", 0.2489, 0.3111, 0.9123], ["O", 0.1781, 0.8359, 0.9581], ["O", 0.1702, 0.4118, 0.8563], ["Al", 0.8808, 0.5039, 0.8005], ["Al", 0.5924, 0.2827, 0.775], ["O", 0.574, 0.0137, 0.8659], ["Al", 0.1377, 0.6673, 0.763], ["Al", 0.3945, 0.2906, 0.6695], ["Al", 0.8326, 0.0251, 0.8454], ["N", 0.8378, 0.8389, 0.9046], ["Al", 0.8595, 0.8577, 0.9427], ["Al", 0.7106, 0.8943, 0.6784], ["O", 0.2709, 0.77, 0.696], ["O", 0.4657, 0.4481, 0.9584], ["O", 0.9885, 0.8467, 0.6961], ["O", 0.1638, 0.3664, 0.9626], ["O", 0.0374, 0.8344, 0.8535], ["O", 0.5437, 0.2912, 0.7394], ["O", 0.8121, 0.0816, 0.6691], ["Al", 0.2145, 0.465, 0.6737], ["O", 0.4242, 0.6275, 0.8274], ["O", 0.1617, 0.6413, 0.8345], ["Al", 0.4674, 0.9104, 0.8942], ["O", 0.002, 0.5574, 0.6533], ["O", 0.5388, 0.0005, 0.6471], ["O", 0.9355, 0.129, 0.7784], ["Al", 0.6119, 0.2815, 0.7072], ["Al", 0.3212, 0.6972, 0.8129], ["Al", 0.8119, 0.7243, 0.7091], ["Al", 0.3643, 0.3361, 0.7761], ["N", 0.6687, 0.7711, 0.6501], ["N", 0.477, 0.8713, 0.8083], ["Al", 0.8536, 0.2413, 0.8894], ["O", 0.2168, 0.092, 0.8117], ["Be", 0.9615, 0.9582, 0.7162], ["Al", 0.1562, 0.3782, 0.894], ["O", 0.8902, 0.1212, 0.8763], ["Al", 0.1117, 0.0155, 0.8429], ["N", 0.2413, 0.3614, 0.8003], ["Al", 0.5911, 0.7872, 0.8193], ["N", 0.77, 0.2955, 0.6423], ["O", 0.8735, 0.7086, 0.9598], ["O", 0.2523, 0.617, 0.7781], ["O", 0.264, 0.0306, 0.6997], ["O", 0.0339, 0.5438, 0.7368], ["O", 0.3032, 0.7911, 0.9115], ["Al", 0.0128, 0.3748, 0.7296], ["O", 0.6069, 0.2853, 0.9606], ["O", 0.4749, 0.3038, 0.7971], ["O", 0.3301, 0.3364, 0.7015], ["O", 0.7902, 0.5729, 0.885], ["O", 0.7934, 0.8768, 0.7097], ["O", 0.8539, 0.2984, 0.7486], ["Al", 0.0426, 0.711, 0.8297], ["O", 0.0135, 0.0032, 0.9608], ["N", 0.0183, 0.6879, 0.7896], ["O", 0.5708, 0.8465, 0.9097], ["O", 0.5529, 0.5925, 0.8906], ["Al", 0.1065, 0.1633, 0.7948], ["O", 0.5542, 0.3058, 0.6746], ["O", 0.2531, 0.5309, 0.9145], ["O", 0.4327, 0.382, 0.8505], ["Al", 0.9916, 0.7876, 0.759], ["O", 0.8577, 0.6497, 0.7375], ["Al", 0.0099, 0.3648, 0.9488], ["O", 0.1495, 0.3152, 0.6501], ["Al", 0.8258, 0.2104, 0.7873], ["O", 0.7647, 0.5734, 0.65], ["Al", 0.5517, 0.1665, 0.8785], ["Al", 0.3007, 0.1946, 0.8995], ["Al", 0.3282, 0.4595, 0.9398], ["Al", 0.0395, 0.4474, 0.8405], ["O", 0.6758, 0.9726, 0.7527], ["Al", 0.846, 0.4772, 0.7395], ["Al", 0.2343, 0.9072, 0.9179], ["O", 0.7557, 0.4435, 0.7743], ["Be", 0.3954, 0.7369, 0.6938], ["Al", 0.1882, 0.2419, 0.7277], ["N", 0.0498, 0.5481, 0.9556], ["O", 0.6961, 0.1963, 0.9083], ["Be", 0.8074, 0.4629, 0.8651], ["O", 0.9488, 0.9183, 0.7527], ["O", 0.562, 0.0005, 0.9598], ["O", 0.7075, 0.8467, 0.9616], ["O", 0.6252, 0.5937, 0.701], ["Al", 0.2432, 0.6527, 0.9368], ["O", 0.3185, 0.1766, 0.9611], ["O", 0.761, 0.0992, 0.8224], ["Al", 0.2849, 0.9115, 0.7194], ["O", 0.5499, 0.8563, 0.6963], ["Be", 0.2493, 0.4659, 0.7711], ["O", 0.0484, 0.3555, 0.6924], ["O", 0.9983, 0.3195, 0.9131], ["O", 0.0172, 0.0279, 0.6528], ["O", 0.6401, 0.139, 0.7014], ["O", 0.1586, 0.8457, 0.6493], ["O", 0.9441, 0.3837, 0.8066], ["Al", 0.3274, 0.4444, 0.835], ["Al", 0.8223, 0.4561, 0.6644], ["N", 0.6251, 0.1499, 0.7882], ["O", 0.0535, 0.7565, 0.9099], ["Al", 0.9178, 0.7499, 0.8875], ["Be", 0.1679, 0.08, 0.9481], ["O", 0.7909, 0.4276, 0.7026], ["O", 0.8403, 0.2345, 0.9625], ["O", 0.7155, 0.8183, 0.7933], ["O", 0.3568, 0.5805, 0.6979], ["Al", 0.6696, 0.1782, 0.9456], ["Al", 0.3818, 0.2142, 0.8312], ["Al", 0.5839, 0.4555, 0.8816], ["N", 0.389, 0.6761, 0.96], ["Al", 0.1374, 0.9751, 0.6715], ["O", 0.987, 0.0497, 0.8281], ["O", 0.4177, 0.4868, 0.7542], ["O", 0.9114, 0.394, 0.868], ["Al", 0.6796, 0.1352, 0.664], ["O", 0.4118, 0.0359, 0.9024], ["O", 0.2612, 0.6194, 0.6502], ["O", 0.2872, 0.1431, 0.6491]]}, "definitions": "The barrier for holes is the channel's valence edge less the insulator's, and that for electrons is the insulator's conduction edge less the channel's. By our own rule, the glass's valence edge passes over one filled level for every 20 anions, which in oxides usually puts it 0.2 to 0.7 eV under the highest, and with nitrogen can put it further. Its conduction edge passes over up to as many empty levels that are spread over fewer than ten atoms.", "run_times": ["r²SCAN and HSE06 on the channel's crystal (4 atoms): 11 s on 16 vCPUs (Intel Xeon).", "melt, quench and vibrations of the glass with PET-MAD, 6 runs (124 atoms): 2,206 to 2,318 s each on 4 vCPUs (AMD EPYC).", "r²SCAN relaxation of the glass in the DFT code, 6 runs (124 atoms): 86 to 354 s each on 16 vCPUs (AMD EPYC, Intel Xeon).", "levels of the glass in the DFT code, once with HSE06 and twice with dielectric-dependent PBE0, 6 runs (124 atoms): 117 to 276 s each on 16 vCPUs (AMD EPYC, Intel Xeon).", "melt and quench of the insulator on the channel with PET-MAD, 10 runs (312 atoms): 999 to 1,919 s each on 16 vCPUs (AMD EPYC, Intel Xeon).", "r²SCAN relaxation of the stack in the DFT code, 10 runs (402 atoms): 303 to 909 s each on 16 vCPUs (AMD EPYC, Intel Xeon)."]}